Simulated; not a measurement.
{"formula": "La2Cu2O2TeSe", "space_group": "P4mm", "property": "Seebeck coefficient against doping and temperature", "of": {"carriers": "holes"}, "method": {"name": "Boltzmann equation at a constant relaxation time, on r²SCAN's bands with spin–orbit coupling", "program": "The DFT code and BoltzTraP2 26.3.1", "known_error": "In our only tests with gaps over 1 eV in r²SCAN, on three oxides and TiCoSb, whose gaps reach 2.2 eV, it fell short of all 14 measured coefficients, typically by a third. Our checks add no k-points between the lines that a note describes, so a value can occasionally be off by several times what they show, above all where many bands cross near an edge, as in a supercell."}, "notes": ["Each mass is that of one parabolic band with as many holes and the same conductivity or Seebeck coefficient.", "The values without an axis are for grains of all orientations side by side.", "While one sign of carrier conducts, the coefficient depends on how the relaxation time changes with energy, and not on its length. The second set of values has scattering in proportion to the density of states, which in doped crystals missed measurements by more, nearly always falling short, and sometimes had the wrong sign.", "Doping only moves the Fermi level in the static crystal's bands, which is crude at 10²¹ per cm³. Phonon drag and polarons are left out, and whether the crystal can be so doped or so heated isn't calculated.", "The remaining notes are on the crystal's structure and ground state.", "r²SCAN binds monovalent Cu in oxides too weakly against divalent Cu and the metal, by about 0.1 eV for each Cu atom in our test against measurement. So it makes Cu₂O unstable against CuO and Cu, though the real one is stable.", "r²SCAN puts Cu's and Ag's filled d levels too high, so such a compound's gap is typically 0.6 to 1.1 eV too narrow, and can close.", "With spin–orbit coupling a gap in r²SCAN is usually too narrow, so it needn't be nearer the real one than the gap without."], "caution": "Some of these results are doubtful; see the notes after them.", "values": {"net_doping_per_cm3": [1e+18, 1e+19, 1e+20, 1e+21], "seebeck_coefficient_microvolt_per_K": {"300 K": [456, 265, 116, 47], "600 K": [580, 384, 205, 87], "900 K": [656, 458, 270, 120]}, "seebeck_coefficient_with_scattering_by_density_of_states_microvolt_per_K": {"300 K": [382, 191, 48, 13], "600 K": [489, 293, 118, 31], "900 K": [558, 362, 176, 53]}, "seebeck_coefficient_by_axis_microvolt_per_K": {"a": {"300 K": [458, 267, 119, 48], "600 K": [583, 387, 208, 89], "900 K": [658, 461, 272, 122]}, "c": {"300 K": [436, 243, 84, 24], "600 K": [539, 342, 162, 43], "900 K": [604, 407, 218, 72]}}, "conductivity_over_relaxation_time_1e18_per_ohm_m_s": {"300 K": [0.043, 0.41, 3.4, 22], "600 K": [0.032, 0.32, 2.9, 21], "900 K": [0.027, 0.27, 2.5, 20]}, "conductivity_over_relaxation_time_by_axis_1e18_per_ohm_m_s": {"a": {"300 K": [0.059, 0.57, 4.8, 32], "600 K": [0.046, 0.45, 4.1, 31], "900 K": [0.038, 0.38, 3.6, 29]}, "c": {"300 K": [0.01, 0.097, 0.65, 2.3], "600 K": [0.006, 0.059, 0.47, 2.1], "900 K": [0.004, 0.039, 0.35, 1.8]}}, "undoped_seebeck_coefficient_microvolt_per_K": {"900 K": -137}, "undoped_seebeck_coefficient_with_scattering_by_density_of_states_microvolt_per_K": {"900 K": -282}, "undoped_seebeck_coefficient_by_axis_microvolt_per_K": {"a": {"900 K": -125}, "c": {"900 K": -328}}, "undoped_conductivity_over_relaxation_time_1e18_per_ohm_m_s": {"900 K": 0.00054}, "undoped_conductivity_over_relaxation_time_by_axis_1e18_per_ohm_m_s": {"a": {"900 K": 0.00077}, "c": {"900 K": 9.7e-05}}, "undoped_carriers_of_each_sign_per_cm3": {"900 K": 8700000000000000.0}, "fermi_level_below_the_valence_band_top_eV": {"300 K": [-0.07, -0.01, 0.08, 0.28], "600 K": [-0.21, -0.09, 0.04, 0.26], "900 K": [-0.39, -0.21, -0.02, 0.24]}, "conductivity_mass_in_electron_masses": {"300 K": [0.66, 0.68, 0.83, 1.3], "600 K": [0.87, 0.88, 0.96, 1.3], "900 K": [1.1, 1.1, 1.1, 1.4]}, "seebeck_mass_in_electron_masses": {"300 K": [0.75, 0.77, 0.93, 1.6], "600 K": [0.98, 0.99, 1.1, 1.5], "900 K": [1.2, 1.2, 1.2, 1.5]}, "highest_power_factor_over_relaxation_time_1e10_W_per_m_K2_s": {"300 K": 4.8, "600 K": 16, "900 K": 29}, "doping_at_that_power_factor_per_cm3": {"300 K": 1e+21, "600 K": 9e+20, "900 K": 9e+20}, "seebeck_coefficient_at_that_power_factor_microvolt_per_K": {"300 K": 47, "600 K": 93, "900 K": 128}, "with_a_coefficient_of_at_least_100_microvolt_per_K": {"highest_power_factor_over_relaxation_time_1e10_W_per_m_K2_s": {"300 K": 4.6, "600 K": 16}, "doping_at_that_power_factor_per_cm3": {"300 K": 1e+20, "600 K": 7e+20}, "seebeck_coefficient_at_that_power_factor_microvolt_per_K": {"300 K": 106, "600 K": 100}}, "gap_of_these_bands_eV": 1.49}, "structure": {"cell": {"a": 4.117, "c": 9.111}, "sites": [["La", "1a", 0, 0, 0], ["La", "1b", 0.5, 0.5, 0.2658], ["Cu", "2c", 0.5, 0, 0.6597], ["O", "2c", 0.5, 0, 0.134], ["Te", "1a", 0, 0, 0.4768], ["Se", "1b", 0.5, 0.5, 0.8172]], "relaxed_in": "r²SCAN", "starting_structure": "a calculated one from the Open Quantum Materials Database"}, "ground_state": {"method": "r²SCAN", "program": "dft", "energy_above_hull_meV_per_atom": 9, "magnetic_order": "none"}, "notes_on_the_results": {"notes": ["The bands have a gap of 1.49 eV, against a gap of 1.62 eV without spin–orbit coupling. r²SCAN puts empty f bands too low and filled ones too high, so these results would be unreliable if the narrow f bands of La lay near a band edge, which this calculation doesn't tell.", "Within 0.3 eV of their top, the valence bands have maxima at Γ (one valley) and at Γ (one valley, 0.22 eV lower).", "The sums count the calculated bands' states within 1.2 eV of the band edges, with BoltzTraP2's limit on the Fermi function's argument (fd._FD_XMAX) set to 60. For the second set, our script finds the mean squared velocity at each energy in bins of 0.005 meV, on up to eight randomly shifted k-meshes.", "BoltzTraP2 interpolated the bands from 513 k-points that symmetry leaves distinct, and misses further points near the edges by about 1 meV. The crystal's lattice planes lie up to 9.1 Å apart, so each k-point near a band edge was put on a line of 16 across the zone, at right angles to those planes. As a check, the sums were repeated with lines of half as many, and with a Fourier series that is smoother from one line to the next, each time with other random shifts. That changes the given tables of Seebeck coefficients and conductivities by 1% or less, with a coefficient's size taken as at least 86 μV/K and at most 500.", "The undoped values hang on the gap, and the coefficient above all on the assumption that electrons and holes have the same relaxation time. At 900 K they hold only for a perfect crystal, since a real one's defects can outnumber so few carriers. At 300 and 600 K so few carriers cross the gap that they aren't given.", "The highest power factor is sought among the dopings of 10¹⁷ to 10²¹ per cm³ that give the coefficient the carriers' own sign, and leave the Fermi level within 0.5 eV of the gap. At 300 K it is still rising at one of those limits. At 300 and 600 K its coefficient is under 100 μV/K in size, so the carriers' own conduction of heat would leave a poor thermoelectric."]}, "run_times": {"this_property": ["r²SCAN+SOC single point with band energies, 3 runs (8 atoms, 64 k-points): from 10 s (bands at 39 k-points) to 15 s (bands at 57 k-points) on 16 vCPUs (AMD EPYC), summing to 38 s.", "r²SCAN+SOC single point with band energies, 2 runs (8 atoms, 64 k-points): 2.5 min (bands at 201 k-points) and 7.8 min (bands at 202 k-points) on 4 vCPUs (Intel Xeon).", "BoltzTraP2, band interpolation and Boltzmann transport, 3 runs (8 atoms, 16 bands): from 24 s to 31 s (both of those: 513 irreducible k-points) on 4 vCPUs (AMD EPYC), summing to 82 s.", "BoltzTraP2, band interpolation and search for valleys (8 atoms, 16 bands, 116 irreducible k-points): 3 s on 4 vCPUs (AMD EPYC).", "Together these used 57 vCPU-minutes."]}}